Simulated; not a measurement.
{"formula": "C14H12Br2CdN4S2", "space_group": "P-1", "property": "orbital make-up of the electronic states", "method": {"name": "r²SCAN+rVV10, with Löwdin's projections of the states", "program": "our DFT code", "known_error": "In our tests on 61 crystals, our DFT code and VASP agreed within 0.05 eV on a centre and 1 point on a share nine times in ten, but another choice of orbitals often changes a share by 10 to 60% of itself, and typically moves a centre by 0.1 eV, or by 0.3 for an early metal's d and 0.7 for a metal's p."}, "notes": ["Our DFT code projects the states on free atoms' orbitals, made orthogonal by Löwdin's method, and our own script averages over energy, so counts and shares are approximate.", "A shell's centre is the mean energy of the middle 80% of its filled states, over all its element's atoms, and its marks are the means around their 10% and 90% points. Its count includes its share of the bonds, so a formally empty shell has one too.", "In our tests against measurement (in arXiv:1505.05245 and arXiv:2007.11150), r²SCAN put the d states of Zn and Cd 1.6 to 3.2 eV too high.", "Energies are from the valence-band top, and states are counted down to −12 eV, or −17 for Cd 4d. A shell may have gaps between its marks, so its centre is a mean and needn't be a level. Weight in a distant band can pull a mark far out, and the centre too.", "The shares of the highest filled and the lowest empty state are means over any states that are degenerate with them. Those within 0.3 eV can differ, since a flatter band nearby can outweigh that state.", "The rest of the states lies in shells that aren't named, such as most elements' outer s, or in no orbital, as between the atoms. Most metals' empty p shells aren't projected on, so their neighbours' counts and shares take in part of that weight.", "These states are calculated without spin–orbit coupling, which would split Br 4p."], "caution": "Some of these results are doubtful; see the notes after them.", "values": {"filled_shells": {"Cd 4d": {"electrons_per_atom": 10.0, "centre_eV": -7.32, "lower_mark_eV": -7.7, "upper_mark_eV": -6.4}, "C 2p": {"electrons_per_atom": 2.6, "centre_eV": -5.15, "lower_mark_eV": -9.1, "upper_mark_eV": -2.0}, "N 2p": {"electrons_per_atom": 3.4, "centre_eV": -4.7, "lower_mark_eV": -9.4, "upper_mark_eV": -0.7}, "H 1s": {"electrons_per_atom": 0.6, "centre_eV": -6.61, "lower_mark_eV": -10.0, "upper_mark_eV": -4.0}, "S 3p": {"electrons_per_atom": 4.4, "centre_eV": -1.89, "lower_mark_eV": -5.9, "upper_mark_eV": -0.1}, "Br 4p": {"electrons_per_atom": 5.7, "centre_eV": -1.35, "lower_mark_eV": -2.9, "upper_mark_eV": -0.7}}, "shares_within_0.3_eV_of_the_valence_band_top_percent": {"S 3p": 66, "N 2p": 23, "C 2p": 5, "Br 4p": 3, "Cd 4d": 1, "the rest": 2}, "shares_within_0.3_eV_of_the_conduction_band_bottom_percent": {"C 2p": 77, "N 2p": 19, "S 3p": 1, "the rest": 3}, "shares_of_the_highest_filled_state_percent": {"S 3p": 65, "N 2p": 22, "C 2p": 7, "Br 4p": 3, "Cd 4d": 1, "the rest": 1}, "shares_of_the_lowest_empty_state_percent": {"C 2p": 76, "N 2p": 20, "S 3p": 1, "the rest": 3}}, "structure": {"cell": {"a": 7.054, "b": 9.186, "c": 14.066, "alpha": 103.18, "beta": 99.74, "gamma": 98.51}, "sites": [["Cd", "2i", 0.1608, 0.0324, 0.1366], ["C", "2i", 0.0904, 0.5796, 0.8124], ["C", "2i", 0.1111, 0.4607, 0.7382], ["C", "2i", 0.1317, 0.2265, 0.3639], ["C", "2i", 0.1983, 0.3423, 0.7623], ["C", "2i", 0.2189, 0.2207, 0.6813], ["C", "2i", 0.2383, 0.4715, 0.9352], ["C", "2i", 0.245, 0.972, 0.5085], ["C", "2i", 0.2624, 0.3501, 0.8638], ["C", "2i", 0.2711, 0.089, 0.6915], ["C", "2i", 0.2748, 0.8559, 0.435], ["C", "2i", 0.2939, 0.9697, 0.6093], ["C", "2i", 0.3692, 0.8449, 0.6304], ["C", "2i", 0.3956, 0.413, 0.2378], ["C", "2i", 0.3964, 0.7314, 0.554], ["N", "2i", 0.1422, 0.1254, 0.2974], ["N", "2i", 0.1536, 0.5819, 0.9083], ["N", "2i", 0.3506, 0.7397, 0.4592], ["N", "2i", 0.4126, 0.5055, 0.3128], ["H", "2i", 0.0277, 0.6751, 0.7985], ["H", "2i", 0.0603, 0.461, 0.6611], ["H", "2i", 0.1493, 0.6747, 0.9639], ["H", "2i", 0.1848, 0.0641, 0.4867], ["H", "2i", 0.1883, 0.2425, 0.608], ["H", "2i", 0.2425, 0.8523, 0.3562], ["H", "2i", 0.2853, 0.4856, 1.0146], ["H", "2i", 0.3005, 0.0667, 0.7645], ["H", "2i", 0.3323, 0.2634, 0.8876], ["H", "2i", 0.3728, 0.6512, 0.4024], ["H", "2i", 0.4063, 0.8364, 0.7067], ["H", "2i", 0.4545, 0.633, 0.566], ["S", "2i", 0.118, 0.3622, 0.4572], ["S", "2i", 0.3785, 0.2874, 0.1309], ["Br", "2i", 0.2157, 0.97, 0.9323], ["Br", "2i", 0.261, 0.7759, 0.1521]], "relaxed_in": "r²SCAN+rVV10", "starting_structure": "a measured one from the Crystallography Open Database"}, "ground_state": {"method": "r²SCAN+rVV10", "program": "our DFT code", "energy_above_hull_meV_per_atom": 240, "magnetic_order": "none"}, "notes_on_the_results": {"notes": ["What a shell has below the lowest energy that is counted, as in the 2s bands of N, O and F, is left out, so its count can be short. That limit may run through a band here, so the marks and centres of H 1s may depend on it.", "The remaining notes are on the crystal's structure and ground state.", "Its volume ends 6% smaller than in the measured structure from which it began. The calculation leaves out thermal and zero-point expansion.", "In our tests on crystals of molecules, so narrow a gap in r²SCAN+rVV10 was typically 25 to 40% narrower than HSE06's, which may itself be too narrow."]}, "run_times": {"this_property": ["Our DFT code, r²SCAN+rVV10 single point with density of states (70 atoms, 36 k-points, 280-point k-mesh for the density of states): 7.1 min on 16 vCPUs (Intel Xeon)."]}}